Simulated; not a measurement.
{"formula": "V2MoZn", "space_group": "Cmmm", "property": "magnetic ordering temperature, exchange couplings and magnons", "method": {"name": "r²SCAN linear response, with a classical Monte Carlo", "program": "The DFT code and UppASD 6.0.2"}, "notes": ["The spins are turned slightly, with all the electrons free to relax, and the energy is mapped on E = −Σ J e·e over pairs of unit vectors, so a positive J favours parallel spins.", "The response is on a k-mesh of 768 points, with 92 empty bands and a smearing of 0.1 eV.", "The model leaves out anisotropy, which can hold a collinear order against a small gain.", "The Curie–Weiss temperature is much rougher than an ordering temperature, and can have the wrong sign where couplings compete.", "A coupling's neighbours are the number of such pairs that an atom of its first site has, on average.", "The remaining notes are on the crystal's structure and ground state.", "r²SCAN can give a metal moments that are too large, or that the real one lacks, and can choose the wrong order."], "caution": "Some of these results are doubtful; see the notes after them.", "values": {"neel_temperature_K": null, "mean_field_temperature_K": null, "curie_weiss_temperature_K": -743, "model_keeps_the_order": false, "magnon_bandwidth_meV": null, "mean_spins_with_what_they_induce_μB": {"V": 1.36}, "chief_couplings": [{"pair": "V–V", "distance_Å": 2.6, "neighbours": 4, "spins": "opposed", "J_meV": -58.0}, {"pair": "V–V", "distance_Å": 3.15, "neighbours": 2, "spins": "parallel", "J_meV": -19.9}, {"pair": "V–V", "distance_Å": 4.15, "neighbours": 2, "spins": "parallel", "J_meV": 0.23}, {"pair": "V–V", "distance_Å": 4.33, "neighbours": 1, "spins": "opposed", "J_meV": -3.4}, {"pair": "V–V", "distance_Å": 5.05, "neighbours": 4, "spins": "parallel", "J_meV": 2.6}, {"pair": "V–V", "distance_Å": 5.13, "neighbours": 4, "spins": "parallel", "J_meV": 6.5}, {"pair": "V–V", "distance_Å": 5.17, "neighbours": 4, "spins": "opposed", "J_meV": 1.5}, {"pair": "V–V", "distance_Å": 5.21, "neighbours": 4, "spins": "parallel", "J_meV": 4.3}]}, "structure": {"cell": {"a": 3.154, "b": 4.145, "c": 8.746}, "sites": [["V", "4k", 0, 0, 0.2526], ["Mo", "2b", 0.5, 0, 0], ["Zn", "2c", 0.5, 0, 0.5]], "relaxed_in": "r²SCAN", "starting_structure": "a calculated one from the Alexandria database"}, "ground_state": {"method": "r²SCAN", "program": "dft", "energy_above_hull_meV_per_atom": 76, "magnetic_order": "antiferromagnetic"}, "notes_on_the_results": {"notes": ["With all its spins parallel, the crystal lies 34 meV per spin above this order in r²SCAN, which is far less than in the model. So its spins don't follow the model, and none of these values can be relied on.", "In this calculation it is a metal.", "All of one atom's couplings add up to: V +231 meV. In such a sum each counts as positive where it favours this order. The model fades them out between 7 and 14 Å, and each sum is of the faded ones, though the chief couplings are given whole. In the model, parallel spins lie 211 meV per spin above this order, with the structure held.", "Cooled in UppASD, the model ends in a spiral or canted state, 2.6 meV per spin below this order. That gain is 2.2% of the cooled state's energy. In that state the V–V pairs at 2.60 Å that are opposed in this order have a mean cosine of −0.92, and the V–V pairs at 3.15 Å that are parallel in this order have a mean cosine of +0.71.", "In a classical Monte Carlo (UppASD) the cooled state orders at 559 K, against 912 K in mean field. Since that state isn't the collinear order that was calculated, neither of its temperatures is given as a value. Couplings from small turns may not hold so far from the calculated order, so they suggest only that turning some spins would lower it."]}, "run_times": {"this_property": ["r²SCAN single point (8 atoms, 150 k-points, spin-polarised, light settings): 11 s on 4 vCPUs (Intel Xeon).", "r²SCAN single point with exchange couplings (8 atoms, 768 k-points, spin-polarised): 18 min on 16 vCPUs (Intel Xeon).", "UppASD, classical Heisenberg Monte Carlo temperature scan with the model's ground state (4 spins and 824 couplings per cell, supercells of some thousands of spins): 1.7 min on 16 vCPUs (Intel Xeon).", "Together these used 5.1 vCPU-hours."]}}